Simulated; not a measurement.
{"formula": "ZnSnP2", "space_group": "I-42d", "property": "the optical frequencies, with the atoms that move in each", "method": {"name": "lattice dynamics at Γ, starting from the crystal as relaxed in vdW-DF3-opt2", "program": "VASP 6.6.1", "run_in": "vdW-DF3-opt2", "as_run": ["VASP calculated the vibrations at Γ from displacements in vdW-DF3-opt2, for the relaxed crystal."], "in_general": "The harmonic frequencies at the zone centre of the primitive cell are calculated in the ground state's own method and magnetic order, for a metal or an insulator. They leave out the longitudinal shift, anharmonicity and the rest of the zone, so they can't show that a crystal is stable. Against 15 or more crystals' measurements, r²SCAN's and HSE06's highest frequency was typically 2 or 3% off, more if soft. Our DFT code gives the force constants, or VASP the forces on displaced atoms, from which our own scripts take them. The scripts impose the crystal's symmetry and the acoustic sum rule, and find the modes."}, "notes": ["VASP calculated the vibrations at Γ from displacements in vdW-DF3-opt2, for the relaxed crystal."], "structure": {"cell": {"a": 5.661, "c": 11.362}, "sites": [["Zn", "4a", 0, 0, 0], ["Sn", "4b", 0, 0, 0.5], ["P", "8d", 0.2263, 0.25, 0.125]], "relaxed_in": "vdW-DF3-opt2", "starting_structure": "a calculated one from the Materials Project"}, "values": {"lowest_optical_vibration_at_Γ_in_cm⁻¹": 77, "highest_vibration_at_Γ_without_the_longitudinal_shift_in_cm⁻¹": 344}, "notes_on_the_results": {"notes": ["Optical vibrations at Γ in cm⁻¹, each with the element that has the largest share of its kinetic energy: 77 (×2, 47% Sn), 94 (51% Zn), 98 (48% Sn), 109 (×2, 45% Zn), 170 (×2, 67% Zn), 197 (54% Zn), 293 (100% P), 294 (100% P), 308 (×2, 77% P), 310 (74% P), 316 (×2, 81% P), 322 (×2, 85% P), 323 (100% P), 342 (88% P), 344 (88% P). In a polar crystal these are the transverse frequencies.", "Each element's frequency in cm⁻¹, if one of its atoms moved in every primitive cell, all in step, with the other atoms held, as a root mean square over sites and directions: Zn 164, Sn 157 and P 295. The root mean square of all the frequencies at Γ, with the three acoustic ones as zero, is 238 cm⁻¹."]}, "run_times": {"this_calculation": ["VASP, vdW-DF3-opt2 forces in one displaced cell for Γ phonons, 7 runs (8 atoms, 200 k-points): 94 s to 4.4 min each on 16 vCPUs, summing to 22 min."]}}